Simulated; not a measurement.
{"formula": "C11H8FeN4O7", "space_group": "P-1", "property": "effective masses", "method": {"name": "r²SCAN+rVV10 without spin–orbit coupling or phonons, as the bare bands' conductivity masses, averaged over each edge's carriers at 300 K", "program": "The DFT code and BoltzTraP2 26.3.1", "known_error": "Our tests don't cover masses that fail their checks, or that are from a gap under 0.1 eV."}, "notes": ["Values are capped at 50 mₑ. A heavier mass is only rough, and the interpolation's noise can make it far too light.", "The remaining notes are on the crystal's structure and ground state.", "Without a U, the gap in r²SCAN+rVV10 of a compound with moments on an open d shell can be several times too narrow.", "r²SCAN+rVV10 can choose the wrong magnetic order, or give one to a crystal that really has none."], "caution": "Some of these results are doubtful; see the notes after them.", "structure": {"cell": {"a": 6.767, "b": 10.901, "c": 10.954, "alpha": 108.14, "beta": 98.49, "gamma": 109.23}, "sites": [["Fe", "2i", 0.2138, 0.4133, 0.2178], ["C", "2i", 0.1005, 0.9697, 0.3489], ["C", "2i", 0.2107, 0.7847, 0.0291], ["C", "2i", 0.2112, 0.2064, 0.3665], ["C", "2i", 0.2265, 0.1137, 0.4282], ["C", "2i", 0.3545, 0.1629, 0.5585], ["C", "2i", 0.3806, 0.0746, 0.6313], ["C", "2i", 0.3872, 0.8782, 0.1411], ["C", "2i", 0.3995, 0.6926, 0.2292], ["C", "2i", 0.4639, 0.8334, 0.2372], ["C", "2i", 0.4584, 0.0194, 0.1529], ["C", "2i", 0.4853, 0.3062, 0.6453], ["O", "2i", 0.022, 0.4984, 0.3183], ["O", "2i", 0.2161, 0.6733, 0.5586], ["O", "2i", 0.2114, 0.4399, 0.8595], ["O", "2i", 0.2689, 0.5779, 0.1368], ["O", "2i", 0.289, 0.9454, 0.5873], ["O", "2i", 0.4162, 0.3511, 0.1129], ["O", "2i", 0.4907, 0.5825, 0.372], ["N", "2i", 0.0093, 0.1454, 0.723], ["N", "2i", 0.0606, 0.7125, 0.9371], ["N", "2i", 0.1931, 0.2789, 0.3115], ["N", "2i", 0.4977, 0.8688, 0.848], ["H", "2i", 0.0623, 0.4715, 0.7388], ["H", "2i", 0.094, 0.5749, 0.4115], ["H", "2i", 0.1547, 0.6367, 0.621], ["H", "2i", 0.1574, 0.3372, 0.8273], ["H", "2i", 0.2402, 0.7722, 0.5886], ["H", "2i", 0.1951, 0.4742, 0.9491], ["H", "2i", 0.4593, 0.2794, 0.1312], ["H", "2i", 0.4501, 0.5682, 0.874]], "relaxed_in": "r²SCAN+rVV10", "starting_structure": "a measured one from the Crystallography Open Database"}, "values": {"electron_mass_mₑ": null, "hole_mass_mₑ": null}, "ground_state": {"method": "r²SCAN+rVV10", "program": "dft", "energy_above_hull_meV_per_atom": 290, "magnetic_order": "ferromagnetic", "kind_of_order_is_decided_in_this_method": false}, "notes_on_the_results": {"notes": ["Carrier masses, by BoltzTraP2 on the DFT code's bands in r²SCAN+rVV10 without spin–orbit coupling, whose gap is 0.08 eV. They are averaged over the carriers in all of a band edge's valleys at 300 K, with one relaxation time. Below, k is in the reciprocal axes of the conventional cell. The figures in these notes are only a guide, and aren't given as values.", "Electrons, whose edge lies at a point near k = (0.43, 0.24, −0.39): 1.49 mₑ at 2° from [101], 7.33 at 14° from [110] and 67 at 9° from [1−1−1], with a harmonic mean of 3.65. Their density-of-states mass, that of one band with both spins which would hold as many carriers as all their valleys do, is 5.04 mₑ. At the edge's own wavevector, the next band of its spin lies 0.21 eV higher. Among the states within 0.1 eV of the edge, that vertical distance falls to about 0.02 eV. The other spin's edge lies about 0.14 eV higher.", "Holes, whose edge lies at Γ: 1.03 mₑ along [101], 59 at 12° from [110] and 1100 at 11° from [1−1−1], with a harmonic mean of 3.04. Their band comes within 0.02 eV of that edge at a point near k = (0.43, 0.24, −0.39), where the gap counts as direct. Their density-of-states mass, that of one band with both spins which would hold as many carriers as all their valleys do, is 5.33 mₑ. At the edge's own wavevector, the next band of its spin lies 0.19 eV lower. Among the states within 0.1 eV of the edge, that vertical distance falls to about 0.05 eV. The other spin's edge lies about 1.02 eV lower.", "With a gap under 0.1 eV the masses are unsure, since a slight error in the levels could close it, or change a light mass greatly.", "The remaining notes are on the crystal's structure and ground state.", "Its volume ends 5% smaller than in the measured structure from which it began. The calculation leaves out thermal and zero-point expansion.", "The magnetic order is undecided, since the lowest states are too close to rank with confidence."]}, "run_times": {"this_property": ["r²SCAN+rVV10 single point with band energies, 6 runs (62 atoms, 192 k-points, spin-polarised): from 3.0 min (bands at 2 k-points) to 5.1 min (bands at 320 k-points) on 16 vCPUs (AMD EPYC), summing to 24 min.", "BoltzTraP2, band interpolation and Boltzmann transport (62 atoms, 6 bands, 575 irreducible k-points): 4 s on 4 vCPUs (Intel Xeon).", "Together these used 6.4 vCPU-hours."]}}